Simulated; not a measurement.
{"formula": "FrAs4O6Cl", "space_group": "P6/mmm", "property": "lattice thermal conductivity", "of": {"temperature_K": 300}, "method": {"name": "the phonons' Boltzmann equation with three-phonon, four-phonon and isotope scattering, and wave-like tunnelling between branches, on forces from r²SCAN+rVV10", "program": "The DFT code, phono3py 4.13 and FourPhonon 1.3, with our own scripts for the force constants", "known_error": "In our test of r²SCAN+rVV10 near 300 K on 14 crystals of layers or chains, and none of molecules, it was typically a factor of 1.4 from the measured value, and mostly too high."}, "notes": ["The crystal is taken as perfectly ordered, and any mixing of its elements on one kind of site, as in a solid solution, would usually lower the conductivity, and greatly if their masses differ widely.", "The conductivity is a mean over directions, for the perfect lattice as it is at 0 K, whether or not that survives to this temperature.", "The force constants were fitted to the forces in 62 randomly displaced supercells, with Born charges found by perturbation theory with r²SCAN.", "Across weak bonds the value is the least sure: in three layered crystals, other random supercells moved it by 11 to 24%, and the ratio of the best direction to the worst by up to 37%.", "The strongest bonds set the cubic forces' share, which says little of a loosely held atom.", "The carriers' medians are weighted by the heat that each mode carries, and that of the free path needn't be the product of the other two. These medians follow whichever modes still carry the heat, so more scattering can raise them.", "The carriers' speed along a direction is only its part that way, and the figures that name no direction are of the mean.", "Branches are counted from the lowest at each wavevector.", "The phonons' mesh has 847 wavevectors, and a listed mode's share of the heat is that of all its equivalent wavevectors together. The modes nearest Γ also stand for the longer waves that the mesh misses, so their shares, and those of the lowest frequencies, depend on the mesh. The four-phonon rates are sampled at random, so the lifetime and share of a mode that is scattered mostly that way can be far off.", "Tunnelling between branches is in the conductivity, and is left out of the shares of the heat and of the medians.", "Fr is taken as one isotope, and the defects that radioactive decay leaves in a real crystal, which lower its conductivity, are left out.", "Wavevectors q are in the reciprocal axes of the conventional cell.", "The vibrations are calculated without spin–orbit coupling, which can shift them with such heavy atoms.", "The remaining notes are on the crystal's structure and ground state.", "Nearly all the compounds of Fr from which the hull is built are copies of like elements' compounds, so a missing competing phase is likelier than usual.", "The gap in r²SCAN+rVV10 is typically 20 to 30% too narrow, by our tests."], "caution": "Some of these results are doubtful; see the notes after them.", "values": {"conductivity_W_per_m_K": 3.1, "conductivity_by_axis_W_per_m_K": {"a": 4.3, "b": 4.3, "c": 0.55}, "isotopically_pure_conductivity_W_per_m_K": 3.1, "conductivity_in_100_nm_grains_W_per_m_K": 2.8, "conductivity_by_axis_within_one_100_nm_grain_W_per_m_K": {"a": 4.0, "b": 4.0, "c": 0.36}, "frequency_below_which_heat_is_carried_in_100_nm_grains_cm-1": {"50%": 143, "90%": 238}, "percent_of_heat_by_the_lowest_three_branches_in_100_nm_grains": 11, "lattice_thermal_diffusivity_mm2_per_s": 1.8, "isochoric_heat_capacity_MJ_per_m3_K": 1.71, "heat_carriers": {"median_free_path_nm": 5.7, "median_speed_km_per_s": 3.0, "median_lifetime_ps": 1.7, "percent_of_heat_capacity_that_carries_half_the_heat": 8.2}, "heat_carriers_along_the_best_direction": {"median_speed_km_per_s": 2.7, "median_lifetime_ps": 1.7, "percent_of_heat_capacity_that_carries_half_the_heat": 5.1}, "heat_carriers_along_the_worst_direction": {"median_speed_km_per_s": 2.2, "median_lifetime_ps": 15, "percent_of_heat_capacity_that_carries_half_the_heat": 0.07}, "frequency_below_which_heat_is_carried_cm-1": {"50%": 138, "90%": 236}, "percent_of_heat_by_frequency_cm-1": {"0 to 50": 16, "50 to 100": 24, "100 to 150": 17, "150 to 200": 21, "200 to 250": 14, "250 to 300": 3, "over 300": 5}, "percent_of_heat_by_branch": {"1": 4, "2": 6, "3": 6, "4": 0, "5": 7, "6": 4, "7 to 36": 73}, "modes_that_carry_the_most_heat": [{"branch": 2, "at": "q = (1/11, 0, 0)", "equivalent_wavevectors": 6, "frequency_cm-1": 18, "speed_km_per_s": 2.4, "lifetime_ps": 44, "percent_of_heat": 2.2}, {"branch": 3, "at": "q = (0, 0, 1/7)", "equivalent_wavevectors": 2, "frequency_cm-1": 15, "speed_km_per_s": 2.9, "lifetime_ps": 110, "percent_of_heat": 2.0}, {"branch": 3, "at": "q = (1/11, 0, 0)", "equivalent_wavevectors": 6, "frequency_cm-1": 33, "speed_km_per_s": 3.4, "lifetime_ps": 15, "percent_of_heat": 1.6}, {"branch": 2, "at": "q = (1/11, 0, 1/7)", "equivalent_wavevectors": 12, "frequency_cm-1": 19, "speed_km_per_s": 2.3, "lifetime_ps": 18, "percent_of_heat": 1.3}, {"branch": 1, "at": "q = (1/11, 0, 1/7)", "equivalent_wavevectors": 12, "frequency_cm-1": 16, "speed_km_per_s": 2.3, "lifetime_ps": 15, "percent_of_heat": 1.2}, {"branch": 3, "at": "q = (1/11, 0, 1/7)", "equivalent_wavevectors": 12, "frequency_cm-1": 32, "speed_km_per_s": 3.2, "lifetime_ps": 5.9, "percent_of_heat": 0.9}, {"branch": 5, "at": "q = (2/11, 1/11, 3/7)", "equivalent_wavevectors": 24, "frequency_cm-1": 63, "speed_km_per_s": 2.9, "lifetime_ps": 5.2, "percent_of_heat": 0.9}, {"branch": 9, "at": "q = (4/11, 2/11, 3/7)", "equivalent_wavevectors": 24, "frequency_cm-1": 98, "speed_km_per_s": 4.7, "lifetime_ps": 1.8, "percent_of_heat": 0.8}], "heat_capacity_weighted_anharmonic_linewidth_percent_of_frequency": 6.6, "that_linewidth_without_four_phonon_scattering_percent": 3.0, "cubic_forces_at_classical_thermal_displacements_percent_of_harmonic": 15, "four_phonon_percent_of_heat_carrying_phonons_scattering": 18, "tunnelling_percent_of_conductivity": 9}, "structure": {"cell": {"a": 5.261, "c": 9.635}, "sites": [["Fr", "1a", 0, 0, 0], ["As", "4h", "1/3", "2/3", 0.3124], ["O", "6i", 0.5, 0, 0.2114], ["Cl", "1b", 0, 0, 0.5]], "relaxed_in": "r²SCAN+rVV10", "starting_structure": "a guess, made by putting other elements into another crystal's structure, with its cell estimated from like compounds, by learned potentials and a fit to DFT's volumes"}, "ground_state": {"method": "r²SCAN+rVV10", "program": "dft", "energy_above_hull_meV_per_atom": 0, "magnetic_order": "none"}, "notes_on_the_results": {"notes": ["The conductivity would be 31% higher without four-phonon scattering, and 3% lower in the relaxation-time approximation.", "Our own correction for the longest sound waves, which phono3py's mesh samples poorly, gives 4% of the conductivity.", "The grains' walls are taken to scatter every phonon. The conductivity in grains includes 0.27 W/(m K) of tunnelling, which was calculated again with the walls' scattering added to the modes' widths. The values by axis within one grain include tunnelling.", "Tunnelling isn't calculated again for the mean values without four-phonon scattering and with one isotope of each element, but is held at 0.27 W/(m K).", "By the fitted force constants, the lowest optical mode at Γ is 37 cm⁻¹, moving the atoms mostly perpendicular to c, with 78% of its kinetic energy on As and 22% on O; and the lowest mode of the waves that double the cell, at A, is 11 cm⁻¹, moving the atoms mostly perpendicular to c, with 48% of its kinetic energy on As, 38% on Fr and 15% on O. Under 40 cm⁻¹ the fit can be off by tens of cm⁻¹, and can hide a weak instability. A mode can be low because its atoms are heavy, so these shares needn't show which atom is held most loosely.", "At 300 K its phonons are strongly damped. Heat then also shifts their frequencies, which is left out, and can change the value by a third or more.", "In its harmonic spectrum, by frozen waves, a mode at Γ or on the zone's boundary is too soft, beside the calculation's noise, to be sure of its frequency or that it's real."]}, "run_times": {"this_property": ["Drawing of randomly displaced supercells: 1 s on 4 vCPUs (Intel Xeon).", "r²SCAN+rVV10 single point, 60 runs: from 20 s (36 atoms, 2×2×2 k-mesh) to 2.0 min (60 atoms, 6 k-points) on 16 vCPUs, summing to 69 min.", "r²SCAN+rVV10 single point, 6 runs (36 atoms, 6 k-points): 2.3 to 2.5 min each on 4 vCPUs (Intel Xeon), summing to 15 min.", "r²SCAN DFPT permittivity and Born charges with their ground state (12 atoms, 75 k-points, 144-point k-mesh for the field's response in a reduced basis): 1.8 min on 16 vCPUs (Intel Xeon).", "phono3py and FourPhonon, phonon Boltzmann transport with three-phonon scattering and randomly sampled four-phonon processes, after a fit of force constants to given forces (12 atoms, 847 three-phonon q-points): 2.6 min on 16 vCPUs (Intel Xeon).", "Together these used 21 vCPU-hours."]}}